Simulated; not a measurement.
{"subject": "A step of wet etching: the Si–O bond of Si(OH)₂F–OSi(OH)₃, attacked in water by OH⁻, with no further water molecules", "context": "The cluster is a free molecule that stands for one site of SiO₂, with no lattice to hold it. The etchant is met in TMAH, KOH and ammonia baths. Clusters and etchants are crossed systematically, so this needn't be a workable etch, and one step's rate isn't a film's etch rate.", "cluster_smiles": "O[Si](O)(O)[O:2][Si:1](O)(O)F", "etchant_smiles": "[OH-:3]", "numbered_atoms": "1 is the centre, 2 leaves it, and 3 or an atom like it attacks. Protons on N, O, S and halogens are free to move, so the names are of the starting forms.", "total_charge": -1, "method": {"search": "A learned potential (OrbMol-v2), with a correction for the solvent that we fitted to DFT, searched at random for the complexes, intermediates and saddles, with protons passing directly or by way of the other molecules. It kept only paths on which the named etchant breaks the named bond, though a water may bind the centre too, and which leave the cluster's other bonds whole. So an attack by another of the molecules, on another bond or on a capping group may be faster. Most of that search ran on a quicker network that we taught to copy the potential, which then refined the lowest. All structures are closed shells, so no path by way of radicals, or of the solid's own electrons and holes, was searched.", "structures_and_vibrations": "B3LYP-D4 in PySCF, in a C-PCM continuum of water with SMD's radii (but at least 2 Å for metals), then converged the lowest candidates, followed each saddle downhill to both its ends by relaxations in short steps, and gave the vibrations, by differences of its forces. Its basis is def2-SVP on H to F, and def2-TZVP on heavier atoms without the main groups' f functions, with diffuse functions on N, chalcogens and halogens. Every structure, vibration and energy here is from DFT or beyond. ", "energies": "Final energies are single points by PySCF, in the def2-TZVPD basis with density fitting, in SMD's continuum of water at 25 °C, with SMD18's radii for Br and I and at least 2 Å for each metal. Elements past Kr have def2's scalar-relativistic core potentials, and there is no other relativity, no spin–orbit coupling and no counterpoise correction. The second continuum is C-PCM, with 1.2 times the van der Waals radii (1.32 Å for H, and at least 2.4 Å for metals) and no surface tensions. The values in a vacuum are on the same structures. There most ions with two or more negative charges don't bind their last electrons, which only the basis holds in. CCSD(T) is a composite estimate of its basis limit in a vacuum, with ωB97M-V's solvation energy added: Hartree–Fock in quadruple zeta, MP2's correlation extrapolated from triple and quadruple zeta (both by PySCF), and Psi4's DLPNO-CCSD(T) less its local MP2 in triple zeta, with its normal cut-offs, but for a tight one on pairs and looser ones on triples. The bases are jun-cc-pV(n+d)Z for H, B to F and Al to Cl, cc-pwCVnZ for the d block, and aug-cc-pwCVnZ less its highest diffuse shell for the heavier p block, with core potentials from Cu on. The d block's outer cores and the heavier p block's d shells are correlated, and other cores are frozen. On 14 small reactions of ours, the local approximation was 0.014 eV (0.6% of their mean size) from canonical CCSD(T) on average, and at most 0.04 eV (3%), and bound every complex a little too weakly.", "charges_and_bond_orders": "Charges, Wiberg's bond orders (both in intrinsic atomic orbitals) and frontier levels are ωB97M-V's in SMD. Atoms are numbered by their lines in that point's own structure, and angles are in degrees.", "free_energies": "A free energy adds to each method's energy the zero-point and thermal terms of a rigid rotor and harmonic oscillator, with Grimme's free-rotor entropy for soft modes, at 1 mol/L. Each state is the lowest arrangement that was found for it, with no symmetry number or entropy of conformers, so values are for one bond. Changes of conformer and of hydrogen bonds, the moves of protons away from an intermediate's centre or within the reactants' and products' complexes, and a metal's uptake of water are all taken to be fast.", "barriers_and_rates": "The barrier is the largest rise in free energy along the path, from the separate reactants, their complex, or any intermediate that is reached before that rise's top. B3LYP-D4, with estimated thermal terms, judges which minima off the path are so reached. But where such a minimum seemed deep enough to raise the barrier, and its way in lay within about 30 kJ/mol of that top, ωB97M-V at 25 °C settles it for all methods. Every method's barrier is along the path that is lowest by ωB97M-V, which needn't be its own lowest. Rates are Eyring's, with no tunnelling or recrossing. The continuum is that of pure water at 25 °C at every temperature, which is a rough stand-in for a hot or concentrated bath, and its own entropy is counted in the energy. Bringing molecules together costs a gas's entropy here, so a barrier from the separate reactants probably grows too fast with temperature, by roughly 15 kJ/mol in 100 K, and these rates give no reliable activation energy."}, "known_errors": "These calculations missed their check against measurements, in every method. On 31 measured rates of molecules in water, ωB97M-V's barriers are 13 kJ/mol (17%) off on average, which is over a hundredfold in rate. It orders 49 of 53 clearly different pairs of molecules' rates rightly, but its differences are about as far off as the measured ones are large. Against 19 etch rates of Si, Ge and their compounds, each taken as one site's barrier, it's 27 kJ/mol (30%) off, and orders only 16 of 21 clear pairs rightly, so it doesn't predict selectivities. Its 22 activation energies are 30 kJ/mol (51%) too low on average. No molecule tested an oxidation, fluoride's attack on Si, or any bond of Si or Ge but Si–O, and nothing tested HfO₂, ZrO₂, a low-k film or any III–V compound but AlN. For Si–O bonds, ωB97M-V's barriers are 13 kJ/mol (19%) too high on average for four methylsiloxanes with H₃O⁺ and OH⁻, but 30 (30%) too low against six etch rates of silica. The continuum alone hydrates a small ion too weakly, so with few waters the separate reactants lie too high, by tens of kJ/mol where there are none, and the levels above them are too low. The barrier can still be much higher, with so little water to carry a proton or hydrate the group that leaves. Water's own path also runs in such a bath, so a barrier above water's doesn't mean that this etchant slows the step. In our own tests, three new searches in place of the one, with an earlier and less thorough way of following them up, moved 102 barriers by 4 kJ/mol (6%) on average, 13 of them by over 10, and by at most 26. Converging and vibrating the structures again in a triple-zeta basis on every atom moved 21 smaller cases' barriers by 1.2 kJ/mol (1.4%) on average, and by at most 4. The forces leave out the grid's response. Adding it, on a finer grid, moved 34 structures' free energies by 0.3 kJ/mol on average (0.4% of a typical barrier), and by at most 3.", "separate_reactants": {"about": "The zero of every level is the cluster alone at 1 mol/L, and the etchant together with its waters at 1 mol/L, each in the continuum.", "cluster": {"centre": "Si6", "centre's_charge": 2.04, "centre's_neighbours": [{"atoms": "Si6–O5", "group": "O(Si), which leaves", "length_ang": 1.609, "bond_order": 0.73, "charge": -1.03, "hydrogen_bonds_accepted": 0}, {"atoms": "Si6–O7", "group": "OH", "length_ang": 1.621, "bond_order": 0.78, "charge": -0.91, "hydrogen_bonds_accepted": 0, "angle_from_the_leaving_atom": 114}, {"atoms": "Si6–O8", "group": "OH", "length_ang": 1.618, "bond_order": 0.78, "charge": -0.91, "hydrogen_bonds_accepted": 0, "angle_from_the_leaving_atom": 109}, {"atoms": "Si6–F9", "group": "F", "length_ang": 1.608, "bond_order": 0.63, "charge": -0.58, "hydrogen_bonds_accepted": 0, "angle_from_the_leaving_atom": 106}], "highest_filled_eV": -11.588, "lowest_empty_eV": 0.46, "imaginary_modes_counted_as_real_per_cm": ["20i"]}, "etchant_with_its_waters": {"molecules": "OH⁻", "highest_filled_eV": -9.125}}, "mechanism": "associative: the centre takes a new group, and the bond breaks afterwards", "lowest_path_found": [{"point": "the reactants' complex", "molecules": "Si₂H₄O₆F⁻ + H₂O", "free_energy_at_25_C_kJ_per_mol": {"ωB97M-V": -77.3, "PBE0-D3(BJ)": -83.8, "r²SCAN-D4": -87.3, "LC-ωPBE-D3(BJ)": -75.5, "CCSD(T)": -76.7, "ωB97M-V in C-PCM": -103.2}, "energy_without_thermal_terms_by_ωB97M-V_kJ_per_mol": -122.1, "centre": "Si6", "centre's_charge": 1.93, "centre's_neighbours": [{"atoms": "Si6–O5", "group": "O(Si), which leaves", "length_ang": 1.64, "bond_order": 0.67, "charge": -1.04, "hydrogen_bonds_accepted": 0}, {"atoms": "Si6–O7", "group": "O", "length_ang": 1.567, "bond_order": 1.06, "charge": -1.14, "hydrogen_bonds_accepted": 1, "angle_from_the_leaving_atom": 117}, {"atoms": "Si6–O8", "group": "OH", "length_ang": 1.653, "bond_order": 0.71, "charge": -0.93, "hydrogen_bonds_accepted": 0, "angle_from_the_leaving_atom": 104}, {"atoms": "Si6–F9", "group": "F", "length_ang": 1.636, "bond_order": 0.57, "charge": -0.61, "hydrogen_bonds_accepted": 0, "angle_from_the_leaving_atom": 102}]}, {"point": "saddle 1", "what": "Between the two ends of its descents, Si6–O10 forms and H11 moves from O10 to O1.", "unstable_mode_per_cm": "160i", "that_mode_mostly_changes": ["O1–H11", "Si6–O10", "O10–H11"], "free_energy_at_25_C_kJ_per_mol": {"ωB97M-V": -44.1, "PBE0-D3(BJ)": -47.0, "r²SCAN-D4": -54.1, "LC-ωPBE-D3(BJ)": -43.2, "CCSD(T)": -39.8, "ωB97M-V in C-PCM": -66.5}, "energy_without_thermal_terms_by_ωB97M-V_kJ_per_mol": -92.9, "centre": "Si6", "centre's_charge": 1.94, "centre's_neighbours": [{"atoms": "Si6–O5", "group": "O(Si), which leaves", "length_ang": 1.64, "bond_order": 0.71, "charge": -1.04, "hydrogen_bonds_accepted": 0}, {"atoms": "Si6–O7", "group": "OH", "length_ang": 1.659, "bond_order": 0.72, "charge": -0.92, "hydrogen_bonds_accepted": 0, "angle_from_the_leaving_atom": 119}, {"atoms": "Si6–O8", "group": "OH", "length_ang": 1.658, "bond_order": 0.73, "charge": -0.92, "hydrogen_bonds_accepted": 0, "angle_from_the_leaving_atom": 119}, {"atoms": "Si6–F9", "group": "F", "length_ang": 1.668, "bond_order": 0.53, "charge": -0.64, "hydrogen_bonds_accepted": 0, "angle_from_the_leaving_atom": 96}, {"atoms": "Si6–O10", "group": "OH₂", "length_ang": 2.08, "bond_order": 0.31, "charge": -0.77, "hydrogen_bonds_accepted": 0, "angle_from_the_leaving_atom": 86}], "other_changing_bonds": [{"atoms": "O1–H11", "length_ang": 1.388, "bond_order": 0.27}, {"atoms": "O10–H11", "length_ang": 1.085, "bond_order": 0.56}]}, {"point": "intermediate 1", "what": "an adduct", "molecules": "Si₂H₆O₇F⁻", "free_energy_at_25_C_kJ_per_mol": {"ωB97M-V": -85.4, "PBE0-D3(BJ)": -83.2, "r²SCAN-D4": -88.7, "LC-ωPBE-D3(BJ)": -83.3, "CCSD(T)": -82.5, "ωB97M-V in C-PCM": -112.9}, "energy_without_thermal_terms_by_ωB97M-V_kJ_per_mol": -140.8, "centre": "Si6", "centre's_charge": 1.91, "centre's_neighbours": [{"atoms": "Si6–O5", "group": "O(Si), which leaves", "length_ang": 1.752, "bond_order": 0.53, "charge": -1.06, "hydrogen_bonds_accepted": 0}, {"atoms": "Si6–O7", "group": "OH", "length_ang": 1.685, "bond_order": 0.68, "charge": -0.93, "hydrogen_bonds_accepted": 0, "angle_from_the_leaving_atom": 91}, {"atoms": "Si6–O8", "group": "OH", "length_ang": 1.698, "bond_order": 0.65, "charge": -0.9, "hydrogen_bonds_accepted": 1, "angle_from_the_leaving_atom": 91}, {"atoms": "Si6–F9", "group": "F", "length_ang": 1.745, "bond_order": 0.47, "charge": -0.67, "hydrogen_bonds_accepted": 0, "angle_from_the_leaving_atom": 179}, {"atoms": "Si6–O10", "group": "OH", "length_ang": 1.682, "bond_order": 0.69, "charge": -0.93, "hydrogen_bonds_accepted": 0, "angle_from_the_leaving_atom": 92}]}, {"point": "saddle 2", "what": "Between the two ends of its descents, Si6–O5 breaks.", "unstable_mode_per_cm": "115i", "that_mode_mostly_changes": ["O5–Si6"], "free_energy_at_25_C_kJ_per_mol": {"ωB97M-V": -46.9, "PBE0-D3(BJ)": -46.9, "r²SCAN-D4": -52.2, "LC-ωPBE-D3(BJ)": -41.4, "CCSD(T)": -44.6, "ωB97M-V in C-PCM": -75.8}, "energy_without_thermal_terms_by_ωB97M-V_kJ_per_mol": -96.4, "centre": "Si6", "centre's_charge": 1.96, "centre's_neighbours": [{"atoms": "Si6–O5", "group": "O(Si), which leaves", "length_ang": 2.43, "bond_order": 0.17, "charge": -1.12, "hydrogen_bonds_accepted": 0}, {"atoms": "Si6–O7", "group": "OH", "length_ang": 1.646, "bond_order": 0.73, "charge": -0.93, "hydrogen_bonds_accepted": 0, "angle_from_the_leaving_atom": 77}, {"atoms": "Si6–O8", "group": "OH", "length_ang": 1.632, "bond_order": 0.76, "charge": -0.94, "hydrogen_bonds_accepted": 0, "angle_from_the_leaving_atom": 89}, {"atoms": "Si6–F9", "group": "F", "length_ang": 1.633, "bond_order": 0.57, "charge": -0.62, "hydrogen_bonds_accepted": 0, "angle_from_the_leaving_atom": 172}, {"atoms": "Si6–O10", "group": "OH", "length_ang": 1.646, "bond_order": 0.73, "charge": -0.93, "hydrogen_bonds_accepted": 0, "angle_from_the_leaving_atom": 77}]}, {"point": "the products' complex", "molecules": "SiH₄O₄ + SiH₂O₃F⁻", "free_energy_at_25_C_kJ_per_mol": {"ωB97M-V": -61.2, "PBE0-D3(BJ)": -67.3, "r²SCAN-D4": -71.9, "LC-ωPBE-D3(BJ)": -58.5, "CCSD(T)": -59.2, "ωB97M-V in C-PCM": -86.7}, "energy_without_thermal_terms_by_ωB97M-V_kJ_per_mol": -111.3, "centre": "Si6", "centre's_charge": 1.93, "centre's_neighbours": [{"atoms": "Si6–O5", "group": "OH(Si), which leaves", "length_ang": 3.487, "bond_order": 0, "charge": -0.97, "hydrogen_bonds_accepted": 0}, {"atoms": "Si6–O7", "group": "OH", "length_ang": 1.65, "bond_order": 0.72, "charge": -0.94, "hydrogen_bonds_accepted": 0}, {"atoms": "Si6–O8", "group": "OH", "length_ang": 1.668, "bond_order": 0.67, "charge": -0.91, "hydrogen_bonds_accepted": 1}, {"atoms": "Si6–F9", "group": "F", "length_ang": 1.624, "bond_order": 0.6, "charge": -0.6, "hydrogen_bonds_accepted": 0}, {"atoms": "Si6–O10", "group": "O", "length_ang": 1.568, "bond_order": 1.03, "charge": -1.14, "hydrogen_bonds_accepted": 1}]}], "barrier": {"at_25_C_kJ_per_mol": {"ωB97M-V": 38.5, "PBE0-D3(BJ)": 36.9, "r²SCAN-D4": 36.5, "LC-ωPBE-D3(BJ)": 41.9, "CCSD(T)": 37.9, "ωB97M-V in C-PCM": 37.1}, "range_over_the_methods_kJ_per_mol": 5.4, "that_range_as_percent_of_ωB97M-V's_barrier": 14, "by_ωB97M-V_it_runs": "from intermediate 1 to saddle 2", "its_parts_by_ωB97M-V_kJ_per_mol": {"energy_in_a_vacuum": 43.1, "the_continuum": 1.3, "zero_point_energy": -4.6, "thermal_enthalpy": -0.1, "minus_T_times_entropy": -1.2}, "the_same_rise_by_the_structures'_B3LYP-D4_kJ_per_mol": 30.5}, "rates": [{"celsius": 25, "barrier_by_ωB97M-V_kJ_per_mol": 38.5, "log10_of_the_rate_per_second_with_1_mol_per_L_of_etchant": {"ωB97M-V": 6.0, "PBE0-D3(BJ)": 6.3, "r²SCAN-D4": 6.4, "LC-ωPBE-D3(BJ)": 5.5, "CCSD(T)": 6.1, "ωB97M-V in C-PCM": 6.3}}, {"celsius": 80, "barrier_by_ωB97M-V_kJ_per_mol": 38.3, "log10_of_the_rate_per_second_with_1_mol_per_L_of_etchant": {"ωB97M-V": 7.2, "PBE0-D3(BJ)": 7.2, "r²SCAN-D4": 7.5, "LC-ωPBE-D3(BJ)": 6.7, "CCSD(T)": 7.2, "ωB97M-V in C-PCM": 7.2}}], "net_reaction": {"about": "That bond's reaction with the neutral reagent, between separate molecules in the continuum with no explicit water, each at 1 mol/L but for water, which is pure. Against eight measured equilibria, ωB97M-V's net reactions are 28 kJ/mol (109%) too favourable for the four in which HF replaces a borate's OH, and 6 (47%) off on average for the rest.", "smiles": "O + O[Si](O)(O)O[Si](O)(O)F >> O[Si](O)(O)F + O[Si](O)(O)O", "free_energy_at_25_C_kJ_per_mol": {"ωB97M-V": 1.9, "PBE0-D3(BJ)": 2.2, "r²SCAN-D4": 1.5, "LC-ωPBE-D3(BJ)": 3.6, "CCSD(T)": 3.9, "ωB97M-V in C-PCM": 2.9}, "energy_without_thermal_terms_by_ωB97M-V_kJ_per_mol": 19.5}, "starts_in_the_search": 12796, "series": ["Si–OSi(OH)₃, with OH or F on the centre, in which what changes is the number of F groups on the centre", "M(OH)₂F–OM(OH)₃, in which what changes is the element M", "Si(OH)₂F–OSi(OH)₃ with each etchant"], "structures_ang": {"the separate cluster": ["O -1.373 -2.008 1.056", "Si -1.193 -0.834 -0.059", "O -0.459 -1.336 -1.431", "O -2.723 -0.322 -0.278", "O -0.245 0.373 0.488", "Si 1.176 1.127 0.499", "O 1.483 1.993 -0.837", "O 2.341 0.025 0.709", "F 1.125 2.130 1.755", "H -0.593 -2.498 1.358", "H -0.848 -2.066 -1.935", "H -2.898 0.391 -0.910", "H 0.929 2.752 -1.075", "H 3.277 0.275 0.660"], "the reactants' complex": ["O -1.543 2.101 -1.554", "Si -0.810 1.209 -0.391", "O -1.884 1.068 0.842", "O 0.568 1.964 0.033", "O -0.538 -0.303 -0.906", "Si 0.119 -1.771 -0.582", "O 1.270 -1.807 0.480", "O -1.194 -2.729 -0.279", "F 0.648 -2.249 -2.054", "O 2.274 0.416 1.346", "H -1.012 2.411 -2.303", "H -2.147 1.871 1.315", "H 1.238 1.438 0.563", "H 2.128 0.448 2.304", "H -1.020 -3.583 0.143", "H 1.902 -0.483 1.043"], "saddle 1": ["O -0.944 1.596 -0.890", "Si -0.867 1.360 0.680", "O -0.277 2.618 1.578", "O -2.319 1.135 1.444", "O 0.089 0.042 0.972", "Si 0.718 -1.279 0.232", "O -0.320 -2.351 -0.492", "O 2.352 -1.346 -0.041", "F 0.838 -2.212 1.609", "O 0.660 -0.151 -1.515", "H -0.071 0.640 -1.390", "H 0.565 2.998 1.289", "H -2.911 0.472 1.061", "H -0.679 -2.103 -1.354", "H 2.637 -0.835 -0.812", "H 0.530 -0.585 -2.372"], "intermediate 1": ["O -1.753 1.432 -1.697", "Si -0.318 1.421 -0.891", "O 0.888 0.875 -1.872", "O -0.147 3.028 -0.588", "O -0.325 0.539 0.451", "Si 0.124 -1.084 0.931", "O -1.293 -1.701 0.260", "O 1.520 -1.002 -0.032", "F 0.590 -2.692 1.424", "O 0.184 -0.641 2.552", "H -2.112 0.576 -1.976", "H 1.355 0.127 -1.428", "H 0.655 3.313 -0.126", "H -1.366 -2.660 0.363", "H 2.033 -1.823 -0.042", "H -0.035 0.294 2.670"], "saddle 2": ["O 1.364 2.257 1.056", "Si 0.026 1.306 0.825", "O 0.080 0.028 1.906", "O -1.144 2.372 1.316", "O -0.151 0.663 -0.602", "Si -0.072 -1.657 -1.321", "O 1.218 -0.991 -2.097", "O 0.134 -2.096 0.238", "F -0.048 -3.135 -2.015", "O -1.580 -1.182 -1.777", "H 2.207 1.896 0.747", "H 0.310 0.184 2.833", "H -2.060 2.066 1.253", "H 1.276 -0.058 -1.816", "H 0.138 -1.390 0.926", "H -1.700 -0.263 -1.471"], "the products' complex": ["O -1.908 2.660 -0.118", "Si -0.919 1.359 -0.169", "O 0.163 1.349 1.089", "O -1.947 0.093 -0.028", "O -0.027 1.341 -1.519", "Si 1.262 -1.679 -0.347", "O 1.910 -0.924 0.969", "O -0.284 -2.172 0.039", "F 2.154 -3.035 -0.417", "O 1.241 -0.870 -1.689", "H -1.518 3.543 -0.199", "H -0.201 1.343 1.988", "H -1.514 -0.790 0.006", "H 1.475 -0.068 1.164", "H -0.407 -2.627 0.887", "H 0.520 0.477 -1.655"]}, "run_times": ["search by a learned potential (OrbMol-v2) plus a model of solvation, 2 runs (14 to 16 atoms): 110 to 1,122 s each on 16 vCPUs (AMD EPYC, Intel Xeon).", "convergence of saddles, with the descents to their ends, by B3LYP-D4 in C-PCM water, in PySCF, 2 runs (16 atoms): 290 to 412 s each on 8 vCPUs (AMD EPYC).", "relaxation of the lowest candidates by B3LYP-D4 in C-PCM water, in PySCF, 4 runs (14 to 16 atoms): 149 to 283 s each on 8 vCPUs (AMD EPYC, Intel Xeon).", "vibrations by B3LYP-D4 in C-PCM water, in PySCF, 6 runs (14 to 16 atoms): 167 to 390 s each on 16 vCPUs (AMD EPYC).", "search by a learned potential (OrbMol-v2) plus a model of solvation, 4 runs (2 to 9 atoms): 10 to 208 s each on 4 vCPUs (AMD EPYC).", "relaxation of the lowest candidates by B3LYP-D4 in C-PCM water, in PySCF, 4 runs (2 to 9 atoms): 13 to 61 s each on 4 vCPUs (AMD EPYC).", "vibrations by B3LYP-D4 in C-PCM water, in PySCF, 4 runs (2 to 9 atoms): 4 to 67 s each on 4 vCPUs (AMD EPYC).", "def2-TZVPD single points in PySCF, in four functionals in SMD water, and in ωB97M-V also in C-PCM and a vacuum, 10 runs (2 to 16 atoms): 11 to 449 s each on 4 vCPUs (AMD EPYC, Intel Xeon)."]}